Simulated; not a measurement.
{"series": "Ions by the loss of OH from ZrClₙ(OH)2, in the gas", "what_changes": "the number of Cl ligands, n", "about": "These values are gathered from the members' own records, and the series may have further members that aren't given here. A pair of members is compared in the methods that have both. The methods disagree on it if two put it in opposite orders, each by more than any stated margin, and it's otherwise too close to tell if one is within that margin. Signs are counted likewise. A percentage is null where the mean size is within the margin. Agreement between methods doesn't show that they're right.", "quantities": [{"quantity": "the threshold at 0 K of dissociative attachment, with the electron on what is lost, in eV", "methods_and_checks": ["A threshold is the least energy that an electron has to bring for the parts at rest, with no barrier or resonance calculated, and a negative one means that the step gives out energy. Single points in PySCF, in a triple-zeta basis with diffuse functions (quadruple zeta for CCSD(T)), on ωB97X-D3(BJ) structures, with a shared spin–orbit shift and, unless the value is vertical, zero-point energy. A member may never have been made. Each ion has the lowest form that any start reached. Other isomers weren't searched for, and may lie lower. Thresholds of attachment aren't checked against measurements."], "members": [{"member": "e⁻ + Zr(OH)2 → Zr(OH) + OH⁻", "note": "The methods disagree on the spin of Zr(OH)2: the singlet is lower in ωB97M-V, by up to 0.05 eV. The relaxed Zr(OH)2 is taken as the triplet in every method. In the reference determinant of B2GP-PLYP-D3(BJ), Zr(OH) is a mixture of spins (⟨S²⟩ is 0.98, against 0.75 for a pure doublet), which makes B2GP-PLYP-D3(BJ) less sure.", "ωB97M-V": 3.62, "PBE0-D3(BJ)": 3.92, "r²SCAN-D4": 3.92, "B2GP-PLYP-D3(BJ)": 3.74, "CCSD(T)": 3.54}, {"member": "e⁻ + ZrCl(OH)2 → ZrCl(OH) + OH⁻", "note": "The singlet of ZrCl(OH) lies too close to its triplet to be sure of its spin.", "ωB97M-V": 4.01, "PBE0-D3(BJ)": 3.96, "r²SCAN-D4": 3.96, "B2GP-PLYP-D3(BJ)": 3.99, "CCSD(T)": 3.99}, {"member": "e⁻ + ZrCl2(OH)2 → ZrCl2(OH) + OH⁻", "ωB97M-V": 3.67, "PBE0-D3(BJ)": 3.67, "r²SCAN-D4": 3.67, "B2GP-PLYP-D3(BJ)": 3.68, "CCSD(T)": 3.66}], "agreement": {"margin": 0.05, "all methods": {"on_each_member's_sign": {"agree": 3, "disagree": 0}, "on_each_pair's_order": {"agree": 1, "disagree": 1, "too_close_to_tell": 1}}, "PBE0-D3(BJ) against ωB97M-V": {"on_each_member's_sign": {"agree": 3, "disagree": 0}, "on_each_pair's_order": {"agree": 1, "disagree": 0, "too_close_to_tell": 2}, "mean_difference": 0.0833, "mean_absolute_difference_as_percent_of_the_mean_size": 3.1, "mean_absolute_difference_in_changes_between_members_as_percent_of_their_mean_size": 89.7}, "r²SCAN-D4 against ωB97M-V": {"on_each_member's_sign": {"agree": 3, "disagree": 0}, "on_each_pair's_order": {"agree": 1, "disagree": 0, "too_close_to_tell": 2}, "mean_difference": 0.0833, "mean_absolute_difference_as_percent_of_the_mean_size": 3.1, "mean_absolute_difference_in_changes_between_members_as_percent_of_their_mean_size": 89.7}, "B2GP-PLYP-D3(BJ) against ωB97M-V": {"on_each_member's_sign": {"agree": 3, "disagree": 0}, "on_each_pair's_order": {"agree": 2, "disagree": 0, "too_close_to_tell": 1}, "mean_difference": 0.0367, "mean_absolute_difference_as_percent_of_the_mean_size": 1.3, "mean_absolute_difference_in_changes_between_members_as_percent_of_their_mean_size": 35.9}, "CCSD(T) against ωB97M-V": {"on_each_member's_sign": {"agree": 3, "disagree": 0}, "on_each_pair's_order": {"agree": 2, "disagree": 0, "too_close_to_tell": 1}, "mean_difference": -0.0367, "mean_absolute_difference_as_percent_of_the_mean_size": 1.0, "mean_absolute_difference_in_changes_between_members_as_percent_of_their_mean_size": 17.9}}}, {"quantity": "the threshold at 0 K of dissociative ionisation, in eV", "methods_and_checks": ["A threshold is the least energy that an electron has to bring for the parts at rest, with no barrier or resonance calculated, and a negative one means that the step gives out energy. Single points in PySCF, in a triple-zeta basis with diffuse functions (quadruple zeta for CCSD(T)), on ωB97X-D3(BJ) structures, with a shared spin–orbit shift and, unless the value is vertical, zero-point energy. A member may never have been made. Each ion has the lowest form that any start reached. Other isomers weren't searched for, and may lie lower. The check that follows covers only the members that are marked as within it. On 16 measured thresholds of dissociative ionisation (of halomethanes, three hydrides and three carbonyls), ωB97M-V is off by a mean of 0.25 eV (2.1%), which passes the limit of 3% that was set beforehand, as do its trends."], "members": [{"member": "e⁻ + Zr(OH)2 → Zr(OH)⁺ + OH + 2 e⁻", "note": "The methods disagree on the spin of Zr(OH)2: the singlet is lower in ωB97M-V, by up to 0.05 eV. The relaxed Zr(OH)2 is taken as the triplet in every method.", "ωB97M-V": 11.53, "PBE0-D3(BJ)": 11.49, "r²SCAN-D4": 11.53, "B2GP-PLYP-D3(BJ)": 11.6, "CCSD(T)": 11.67}, {"member": "e⁻ + ZrCl(OH)2 → ZrCl(OH)⁺ + OH + 2 e⁻", "ωB97M-V": 12.35, "PBE0-D3(BJ)": 12.23, "r²SCAN-D4": 12.25, "B2GP-PLYP-D3(BJ)": 12.42, "CCSD(T)": 12.49}, {"member": "e⁻ + ZrCl2(OH)2 → ZrCl2(OH)⁺ + OH + 2 e⁻", "ωB97M-V": 12.78, "PBE0-D3(BJ)": 12.6, "r²SCAN-D4": 12.61, "B2GP-PLYP-D3(BJ)": 12.8, "CCSD(T)": 12.86}], "agreement": {"margin": 0.05, "all methods": {"on_each_member's_sign": {"agree": 3, "disagree": 0}, "on_each_pair's_order": {"agree": 3, "disagree": 0}}, "PBE0-D3(BJ) against ωB97M-V": {"on_each_member's_sign": {"agree": 3, "disagree": 0}, "on_each_pair's_order": {"agree": 3, "disagree": 0}, "mean_difference": -0.113, "mean_absolute_difference_as_percent_of_the_mean_size": 0.9, "mean_absolute_difference_in_changes_between_members_as_percent_of_their_mean_size": 11.2}, "r²SCAN-D4 against ωB97M-V": {"on_each_member's_sign": {"agree": 3, "disagree": 0}, "on_each_pair's_order": {"agree": 3, "disagree": 0}, "mean_difference": -0.09, "mean_absolute_difference_as_percent_of_the_mean_size": 0.7, "mean_absolute_difference_in_changes_between_members_as_percent_of_their_mean_size": 13.6}, "B2GP-PLYP-D3(BJ) against ωB97M-V": {"on_each_member's_sign": {"agree": 3, "disagree": 0}, "on_each_pair's_order": {"agree": 3, "disagree": 0}, "mean_difference": 0.0533, "mean_absolute_difference_as_percent_of_the_mean_size": 0.4, "mean_absolute_difference_in_changes_between_members_as_percent_of_their_mean_size": 4.0}, "CCSD(T) against ωB97M-V": {"on_each_member's_sign": {"agree": 3, "disagree": 0}, "on_each_pair's_order": {"agree": 3, "disagree": 0}, "mean_difference": 0.12, "mean_absolute_difference_as_percent_of_the_mean_size": 1.0, "mean_absolute_difference_in_changes_between_members_as_percent_of_their_mean_size": 4.8}}}, {"quantity": "the threshold at 0 K of dissociative attachment, with the electron on what remains, in eV", "methods_and_checks": ["A threshold is the least energy that an electron has to bring for the parts at rest, with no barrier or resonance calculated, and a negative one means that the step gives out energy. Single points in PySCF, in a triple-zeta basis with diffuse functions (quadruple zeta for CCSD(T)), on ωB97X-D3(BJ) structures, with a shared spin–orbit shift and, unless the value is vertical, zero-point energy. A member may never have been made. Each ion has the lowest form that any start reached. Other isomers weren't searched for, and may lie lower. Thresholds of attachment aren't checked against measurements."], "members": [{"member": "e⁻ + Zr(OH)2 → Zr(OH)⁻ + OH", "note": "The methods disagree on the spin of Zr(OH)2: the singlet is lower in ωB97M-V, by up to 0.05 eV. The relaxed Zr(OH)2 is taken as the triplet in every method. In the reference determinant of B2GP-PLYP-D3(BJ), Zr(OH)⁻ is a mixture of spins (⟨S²⟩ is 2.21, against 2.00 for a pure triplet), which makes B2GP-PLYP-D3(BJ) less sure.", "ωB97M-V": 4.88, "PBE0-D3(BJ)": 4.86, "r²SCAN-D4": 4.92, "B2GP-PLYP-D3(BJ)": 5.1, "CCSD(T)": 4.89}, {"member": "e⁻ + ZrCl(OH)2 → ZrCl(OH)⁻ + OH", "ωB97M-V": 4.63, "PBE0-D3(BJ)": 4.69, "r²SCAN-D4": 4.73, "B2GP-PLYP-D3(BJ)": 4.7, "CCSD(T)": 4.62}, {"member": "e⁻ + ZrCl2(OH)2 → ZrCl2(OH)⁻ + OH", "ωB97M-V": 4.37, "PBE0-D3(BJ)": 4.38, "r²SCAN-D4": 4.47, "B2GP-PLYP-D3(BJ)": 4.44, "CCSD(T)": 4.35}], "agreement": {"margin": 0.05, "all methods": {"on_each_member's_sign": {"agree": 3, "disagree": 0}, "on_each_pair's_order": {"agree": 3, "disagree": 0}}, "PBE0-D3(BJ) against ωB97M-V": {"on_each_member's_sign": {"agree": 3, "disagree": 0}, "on_each_pair's_order": {"agree": 3, "disagree": 0}, "mean_difference": 0.0167, "mean_absolute_difference_as_percent_of_the_mean_size": 0.6, "mean_absolute_difference_in_changes_between_members_as_percent_of_their_mean_size": 15.7}, "r²SCAN-D4 against ωB97M-V": {"on_each_member's_sign": {"agree": 3, "disagree": 0}, "on_each_pair's_order": {"agree": 3, "disagree": 0}, "mean_difference": 0.08, "mean_absolute_difference_as_percent_of_the_mean_size": 1.7, "mean_absolute_difference_in_changes_between_members_as_percent_of_their_mean_size": 11.8}, "B2GP-PLYP-D3(BJ) against ωB97M-V": {"on_each_member's_sign": {"agree": 3, "disagree": 0}, "on_each_pair's_order": {"agree": 3, "disagree": 0}, "mean_difference": 0.12, "mean_absolute_difference_as_percent_of_the_mean_size": 2.6, "mean_absolute_difference_in_changes_between_members_as_percent_of_their_mean_size": 29.4}, "CCSD(T) against ωB97M-V": {"on_each_member's_sign": {"agree": 3, "disagree": 0}, "on_each_pair's_order": {"agree": 3, "disagree": 0}, "mean_difference": -0.00667, "mean_absolute_difference_as_percent_of_the_mean_size": 0.3, "mean_absolute_difference_in_changes_between_members_as_percent_of_their_mean_size": 5.9}}}]}